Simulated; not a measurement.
{"material": "Er on AlN(000-1)", "family": "contacts to nitride semiconductors", "design": {"semiconductor": "AlN", "face": "(000-1)", "contact": "Er"}, "name": "Er on AlN(000-1)", "semiconductor": "AlN", "semiconductor_face": "(000-1)", "contact": "Er", "contact_structure": "hcp", "contact_space_group": "P6_3/mmc", "spin": "none, so any magnetic order is left out", "terminating_element": null, "segregated_element": null, "method": "Periodic cells of alternating semiconductor and contact, each with two interfaces and its own orientation of the contact, which takes the strain. The learned potential PET-MAD chose each cell's endings and arrangement. Our DFT code then relaxed all but the semiconductor's middle in r²SCAN (PAW, 480 eV). That build's own runs of the bulk crystals set its energies and levels against tables of the crystals' lattices, energies of formation and HSE06 band edges. Those tables and the comparison with measurements were made beforehand, with older builds of our DFT code. A barrier joins r²SCAN's Fermi level to the bulk's HSE06 band edges through the electrostatic potential in that middle, with spin–orbit coupling in the valence edge. It is the named face's, and the interface energy is the mean of that face's and the opposite one's. The interface energy is against the bulk semiconductor and the strained contact, whose strain energy is r²SCAN's, at the chemical potentials given, which are in the middle of any range that is left free, and against the pure element for any added atoms. What any stress in that crystal adds to their difference is taken out. The comparison with measurements doesn't test that strain energy. The interface energy with no reservoir has each cell at the potentials that favour it least, of those that the two crystals allow. A relaxation has settled once its forces are under 0.12 eV/Å and the next step promises under 0.03 eV, or once they are under 0.35 eV/Å and two steps have gained under 0.03 eV.", "check_against_measurements": {"summary": "This method failed its comparison with measurements on such contacts. Against published electron barriers of 13 contacts on GaN and AlN, it was 1.16 eV off (root mean square), though studies of n-type and p-type layers differ by more than that among themselves. Within one study, the difference between two contacts was 1.00 eV off, which is worse than the 0.42 eV of predicting none. AlGaN₂, BN, most compounds and interface energies are unchecked. That comparison came before the search was made to favour stoichiometric faces, and a rerun of most of its cases was still worse than predicting none. The calculated gaps of GaN and AlN are 3.15 and 5.61 eV, against a measured 3.43 (Liu et al., MRS Proceedings) and 6.02 (Physical Review B 82, 075208, 2010). So these values are this method's, and aren't known to be a real contact's.", "properties": {}}, "notes": ["with one cell, the barrier is that of the arrangement found, and another search could give a different one", "on this polar face the barrier is rough, as the potential's slope in the semiconductor's middle is followed in a straight line to the face", "the 4f electrons of Er are held in the core, as for a trivalent atom", "every interface is clean and at 0 K; the search lets the outer 3 to 4 Å of each crystal mix, which for a reactive metal can take up most or all of the contact, as that may be only 11 Å thick", "the search is short and can miss the lowest arrangement, and the barriers have no image lowering or band bending", "the k-mesh is shifted to leave out the zone's centre, so states at a band's very edge aren't sampled; a negative barrier means that the Fermi level lies in the band, and its size is rough", "VASP supplied the band edges' small steps from the k-mesh to the true extrema, and the spin–orbit shift", "the learned potential was given Y in place of Er", "in choosing the cells, any more or less N than a stoichiometric face has was priced at whichever end of the semiconductor's range of chemical potentials favours it least", "the search could add or remove outer atoms, so the element that meets the contact needn't be the one that usually ends this face"], "caution": "Some of these results are doubtful; see the notes after them.", "electron_barrier_eV": 2.04, "hole_barrier_eV": 3.56, "hse06_band_gap_eV": 5.61, "interface_energy_J_per_m2": 0.05, "interface_energy_with_no_reservoir_J_per_m2": 1.23, "values_are": "means over the cells", "cells_without_a_result": 0, "barrier_standard_error_eV": 0.27, "barrier_standard_error_is": "from the 0.27 eV by which such a contact's cells usually scatter", "chemical_potentials_against_the_elements_eV": {"Al": -1.63, "N": -1.63, "Er": 0.0}, "cells": [{"contact_face": "(0001)", "contact_strains_percent": [0.1, 0.1], "area_angstrom2": 33.4, "formula": "Al36Er18N39", "electron_barrier_eV": 2.04, "hole_barrier_eV": 3.56, "interface_energy_J_per_m2": 0.05, "rough_electron_barrier_at_the_opposite_face_eV": 1.49, "k_mesh": [6, 6, 1], "largest_force_eV_per_angstrom": 0.097, "relaxation_settled": true, "thickest_mixed_layer_angstrom": 0.0, "contact_atoms": 18, "contact_atoms_over_3.6_angstrom_from_the_semiconductors": 12, "structure_from_the_learned_potential": {"lattice_angstrom": [[6.212, 0.0, 0.0], [3.106, 5.38, 0.0], [-2.055, 1.839, 40.492]], "species": ["Er", "Er", "Er", "Er", "Er", "Er", "N", "N", "N", "Al", "Al", "Al", "N", "Al", "N", "N", "N", "Al", "Al", "Al", "Al", "N", "N", "N", "N", "Al", "Al", "Al", "Al", "N", "N", "N", "N", "Al", "Al", "Al", "Al", "N", "N", "N", "N", "Al", "Al", "Al", "Al", "N", "N", "N", "N", "Al", "Al", "Al", "Al", "N", "N", "N", "N", "Al", "Al", "Al", "Al", "N", "N", "N", "N", "Al", "Al", "Al", "Al", "N", "N", "N", "N", "Al", "Al", "Al", "Al", "N", "N", "N", "N", "Er", "Er", "Er", "Er", "Er", "Er", "Er", "Er", "Er", "Er", "Er", "Er"], "cartesian_positions_angstrom": [[6.718, 2.664, -16.482], [3.629, 0.877, -16.485], [3.629, 4.447, -16.478], [7.765, 4.482, -13.184], [1.553, 0.894, -13.169], [4.659, 2.689, -12.698], [5.785, 4.644, -12.171], [5.79, 0.735, -12.172], [2.401, 2.686, -12.174], [6.123, 5.24, -10.358], [6.137, 0.147, -10.359], [1.72, 2.681, -10.36], [1.554, 0.896, -9.725], [4.661, 2.689, -9.521], [4.537, 0.852, -9.628], [6.313, 3.502, -9.626], [3.131, 3.714, -9.629], [1.553, 0.897, -7.804], [6.305, 3.598, -7.711], [4.623, 0.811, -7.712], [3.052, 3.66, -7.713], [4.66, 2.689, -7.334], [1.587, 2.67, -7.141], [6.214, 0.037, -7.141], [6.179, 5.362, -7.141], [0.007, 0.014, -5.243], [7.775, 2.677, -5.243], [6.197, 5.378, -5.244], [4.66, 2.69, -5.289], [4.652, 0.906, -4.708], [6.207, 3.575, -4.708], [1.553, 0.896, -4.668], [3.118, 3.587, -4.708], [4.659, 0.897, -2.781], [6.212, 3.586, -2.781], [1.553, 0.897, -2.781], [3.106, 3.586, -2.781], [0.0, 0.0, -2.193], [7.765, 2.69, -2.193], [6.212, 5.38, -2.193], [4.659, 2.69, -2.193], [0.0, 0.0, -0.294], [7.765, 2.69, -0.294], [6.212, 5.38, -0.294], [4.659, 2.69, -0.294], [4.659, 0.897, 0.294], [6.212, 3.586, 0.294], [1.553, 0.897, 0.294], [3.106, 3.586, 0.294], [4.659, 0.897, 2.193], [6.212, 3.586, 2.193], [1.553, 0.897, 2.193], [3.106, 3.586, 2.193], [0.0, 0.0, 2.781], [7.765, 2.69, 2.781], [6.212, 5.38, 2.781], [4.659, 2.69, 2.781], [-0.0, 0.001, 4.67], [7.766, 2.69, 4.669], [6.214, 5.38, 4.67], [4.66, 2.689, 4.67], [4.659, 0.896, 5.289], [6.212, 3.586, 5.282], [1.553, 0.896, 5.282], [3.106, 3.586, 5.282], [1.553, 0.89, 7.16], [3.112, 3.59, 7.16], [6.205, 3.59, 7.16], [4.659, 0.896, 7.174], [1.553, 2.69, 7.774], [6.208, 5.376, 7.793], [4.658, 2.694, 7.792], [3.111, 5.377, 7.793], [7.765, 2.691, 9.629], [3.125, 0.008, 9.67], [6.198, 0.012, 9.669], [4.657, 2.671, 9.668], [4.659, 0.897, 10.281], [6.207, 3.585, 10.381], [1.555, 0.894, 10.383], [3.108, 3.591, 10.382], [4.668, 4.473, 12.14], [1.562, 2.677, 12.417], [4.671, 0.889, 12.521], [3.637, 2.751, 15.264], [6.707, 4.467, 15.267], [0.583, 0.891, 15.272], [4.675, 4.497, 18.192], [4.673, 0.911, 18.156], [1.569, 2.706, 18.189], [0.527, 0.916, 21.119], [3.64, 2.705, 21.119], [6.747, 4.506, 21.12]]}, "structure_relaxed_in_r2scan": {"lattice_angstrom": [[6.212, 0.0, 0.0], [3.106, 5.38, 0.0], [-2.053, 1.8, 39.761]], "species": ["Er", "Er", "Er", "Er", "Er", "Er", "N", "N", "N", "Al", "Al", "Al", "N", "Al", "N", "N", "N", "Al", "Al", "Al", "Al", "N", "N", "N", "N", "Al", "Al", "Al", "Al", "N", "N", "N", "N", "Al", "Al", "Al", "Al", "N", "N", "N", "N", "Al", "Al", "Al", "Al", "N", "N", "N", "N", "Al", "Al", "Al", "Al", "N", "N", "N", "N", "Al", "Al", "Al", "Al", "N", "N", "N", "N", "Al", "Al", "Al", "Al", "N", "N", "N", "N", "Al", "Al", "Al", "Al", "N", "N", "N", "N", "Er", "Er", "Er", "Er", "Er", "Er", "Er", "Er", "Er", "Er", "Er", "Er"], "cartesian_positions_angstrom": [[6.701, 2.693, -16.377], [3.62, 0.912, -16.381], [3.622, 4.47, -16.369], [7.765, 4.482, -13.174], [1.553, 0.896, -13.153], [4.659, 2.69, -12.89], [5.772, 4.621, -12.172], [5.775, 0.76, -12.172], [2.43, 2.687, -12.172], [6.115, 5.231, -10.385], [6.132, 0.158, -10.385], [1.73, 2.679, -10.385], [1.553, 0.896, -9.725], [4.659, 2.69, -9.759], [4.529, 0.858, -9.626], [6.31, 3.493, -9.626], [3.137, 3.717, -9.626], [1.553, 0.896, -7.821], [6.279, 3.58, -7.738], [4.62, 0.841, -7.738], [3.078, 3.648, -7.738], [4.658, 2.69, -7.248], [1.587, 2.674, -7.148], [6.209, 0.037, -7.147], [6.182, 5.358, -7.148], [0.002, 0.013, -5.26], [7.775, 2.681, -5.26], [6.199, 5.375, -5.26], [4.659, 2.69, -5.295], [4.651, 0.902, -4.689], [6.211, 3.577, -4.689], [1.553, 0.897, -4.666], [3.115, 3.59, -4.689], [4.659, 0.897, -2.781], [6.212, 3.586, -2.781], [1.553, 0.897, -2.781], [3.106, 3.586, -2.781], [0.0, 0.0, -2.193], [7.765, 2.69, -2.193], [6.212, 5.38, -2.193], [4.659, 2.69, -2.193], [0.0, 0.0, -0.294], [7.765, 2.69, -0.294], [6.212, 5.38, -0.294], [4.659, 2.69, -0.294], [4.659, 0.897, 0.294], [6.212, 3.586, 0.294], [1.553, 0.897, 0.294], [3.106, 3.586, 0.294], [4.659, 0.897, 2.193], [6.212, 3.586, 2.193], [1.553, 0.897, 2.193], [3.106, 3.586, 2.193], [0.0, 0.0, 2.781], [7.765, 2.69, 2.781], [6.212, 5.38, 2.781], [4.659, 2.69, 2.781], [-0.002, 0.002, 4.683], [7.765, 2.69, 4.684], [6.214, 5.381, 4.683], [4.658, 2.688, 4.683], [4.659, 0.897, 5.277], [6.21, 3.587, 5.266], [1.553, 0.895, 5.265], [3.107, 3.588, 5.266], [1.554, 0.889, 7.166], [3.112, 3.591, 7.167], [6.205, 3.59, 7.167], [4.659, 0.897, 7.186], [1.553, 2.69, 7.732], [6.208, 5.376, 7.76], [4.658, 2.696, 7.76], [3.112, 5.378, 7.761], [7.764, 2.69, 9.602], [3.118, 0.004, 9.672], [6.204, 0.008, 9.673], [4.656, 2.678, 9.672], [4.66, 0.897, 10.231], [6.212, 3.581, 10.318], [1.559, 0.901, 10.318], [3.1, 3.589, 10.318], [4.666, 4.482, 12.163], [1.562, 2.691, 12.362], [4.665, 0.899, 12.465], [3.632, 2.725, 15.114], [6.71, 4.447, 15.113], [0.574, 0.871, 15.114], [4.674, 4.48, 17.904], [4.67, 0.894, 17.84], [1.567, 2.687, 17.892], [0.523, 0.902, 20.632], [3.64, 2.68, 20.634], [6.742, 4.491, 20.634]]}}], "notes_on_the_results": {"notes": ["in cell 1 the two interfaces together hold much more N than the semiconductor's formula gives, as the search could add and remove atoms; a real contact with less N to draw on could have another barrier", "a thin film of so reactive a metal may not keep the strain whose energy is taken out of the interface energy, and that strain energy is worth under 0.01 J/m², or under 1% of a typical 1 J/m²", "the search could add or remove atoms at the chemical potentials given, as if from a reservoir, and the interface energy includes what that gained; had the two crystals been their only source, with pure elements left over, the same cells would give 1.23 J/m², or less if those elements reacted in turn", "the learned potential has this contact's own cell up to 4% from r²SCAN's, so its choice of cells is less sure", "the bulk lattices, and any relaxation that isn't's, with its printed forces, are from older builds, which hold a lanthanide's 4f shell in the core by other PAW files: pslibrary's, with an added f projector"]}, "run_times": ["structure search with the learned potential PET-MAD (93 atoms): 317 s on 16 vCPUs (Intel Xeon).", "r²SCAN relaxation in our DFT code (93 atoms): 638 s on 16 vCPUs (Intel Xeon).", "r²SCAN single point of a contact's cell in our DFT code (93 atoms): 55 s on 16 vCPUs (AMD EPYC).", "r²SCAN single point of the bulk semiconductor in our DFT code (4 atoms): 5 s on 16 vCPUs (Intel Xeon).", "r²SCAN single points of the bulk references in our DFT code (4 atoms): 5 s on 8 vCPUs (AMD EPYC).", "r²SCAN single points of the bulk references in our DFT code, 3 runs (1 to 2 atoms): 4 to 7 s each on 16 vCPUs (AMD EPYC, Intel Xeon).", "r²SCAN relaxation of the bulk contact, strained and unstrained, in our DFT code (2 atoms): 11 s on 4 vCPUs (AMD EPYC)."]}